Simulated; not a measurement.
{"formula": "VO", "space_group": "Pmmn", "property": "a magnetic insulator's quasiparticle gap, and each spin's band edges", "method": {"name": "spin-polarised G₀W₀, starting from the crystal as relaxed in r²SCAN+U (U = 1 eV on V)", "program": "VASP 6.6.1; our DFT code", "settings": {"start": "HSE06"}, "as_run": ["G₀W₀ from HSE06, by VASP, on its structure and magnetic order from r²SCAN+U, with the screening's full dependence on frequency and without spin–orbit coupling or phonons. The d orbitals of V are filled as in the ground state, but neither HSE06 nor G₀W₀ has a U.", "The shifts are those of like states in PBEsol+U, at the edges' k-points and others near them in energy. They are found in a fixed potential, so any reordering of the d orbitals is left out."], "by_quantity": ["band gap, least direct gap: G₀W₀ from HSE06", "band gap: G₀W₀ from HSE06 with spin–orbit coupling"], "spin_orbit_shift_from": {"band gap": "PBEsol+U"}, "in_general": "One step of many-body perturbation theory corrects each spin's band edges, in the ground state's magnetic order. Multiplets and phonons are left out, as is spin–orbit coupling unless named. Against 15 magnets' measured, mostly optical gaps, G₀W₀ from r²SCAN missed by 0.35 eV on average. From HSE06 it was near for Mn²⁺, and otherwise 0.8–1.8 eV too wide. In one more, nearly gapless in r²SCAN, both were far too narrow. VASP calculates every self-energy. Our own scripts extrapolate its results in mesh and basis, carry the basis's effect from state to state by a fit, interpolate between k-points, and add spin–orbit shifts from r²SCAN+U, or else PBEsol+U.", "caveats": ["In tests on several magnets, a second GW code with other pseudopotentials gave gaps up to 0.6 eV wider or narrower, which the stated numerical error doesn't cover.", "Real VO has many of both its V and its O sites empty. This is the ideal structure, with none empty."]}, "notes": ["G₀W₀ from HSE06, by VASP, on its structure and magnetic order from r²SCAN+U, with the screening's full dependence on frequency and without spin–orbit coupling or phonons. The d orbitals of V are filled as in the ground state, but neither HSE06 nor G₀W₀ has a U."], "caution": "Some of these results are doubtful; see the notes after them.", "values": {"band_gap_by_G₀W₀_from_HSE06_in_eV": 3.29, "least_direct_gap_within_one_spin_by_G₀W₀_from_HSE06_in_eV": 3.7, "splitting_of_the_conduction_edge_between_the_spins_by_G₀W₀_from_HSE06_in_eV": 0, "splitting_of_the_valence_edge_between_the_spins_by_G₀W₀_from_HSE06_in_eV": 0, "edges_in_opposite_spins_by_G₀W₀_from_HSE06": false, "band_gap_of_the_HSE06_run_from_which_G₀W₀_starts_in_eV": 3.17, "margin_from_the_conduction_edge_up_to_the_lowest_empty_d_level_by_G₀W₀_from_HSE06_in_eV": 0.43, "band_gap_by_G₀W₀_from_HSE06_with_spin–orbit_coupling_in_eV": 3.29, "splitting_of_the_conduction_edge_between_the_spins_by_G₀W₀_from_HSE06_with_spin–orbit_coupling_in_eV": 0, "margin_from_the_conduction_edge_up_to_the_lowest_empty_d_level_by_G₀W₀_from_HSE06_with_spin–orbit_coupling_in_eV": 0.42}, "structure": {"origin_choice": 2, "cell": {"a": 3.149, "b": 4.299, "c": 2.958}, "sites": [["V", "2a", 0.25, 0.25, 0.2146], ["O", "2b", 0.25, 0.75, 0.2819]], "relaxed_in": "r²SCAN+U (U = 1 eV on V)", "starting_structure": "a calculated one from the Materials Project"}, "notes_on_the_results": {"notes": ["Band gap by G₀W₀: 3.29 eV, indirect. The least direct gap is 3.70 eV. That is in the zone of the magnetic cell, which is twice as large as the crystal's primitive cell and folds its bands.", "By their charge within the atoms' spheres, the states at the top are 84% V d, and those at the bottom 19% O s, 12% V s and 11% V d. At the bottom, most of the charge lies between the spheres. At the k-points that were calculated, the lowest empty level with 35% or more of its charge in d orbitals lies 0.43 eV above the bottom. It has 58% in them, with most on V. In HSE06 that margin is 0.28 eV. In these runs HSE06's own gap is 3.17 eV, and these two states lie 3.23 eV apart in it. The electrons' permittivity ε∞, in the RPA on HSE06's orbitals, is 4.8 on the finest mesh. The quasiparticles' weights Z are 0.75 at the top and 0.82 at the bottom.", "Convergence: meshes of 8 and 16 k-points, with the screening and the empty bands cut off at 100 eV, put the two edge states 3.12 eV apart. Extrapolating the mesh changes that by −0.03 eV, and extrapolating the basis by +0.20 eV. These steps are numerical, and only their sum is G₀W₀'s gap. The basis's effect was found by G₀W₀ from r²SCAN+U on a coarse mesh, with cutoffs of up to 400 eV, and carried to these states by a fit on their orbitals. The gap's numerical error is about ±0.13 eV, mostly from the basis.", "With spin–orbit coupling and the spins along c, the gap is 3.29 eV and the lowest empty d level lies 0.42 eV above the bottom. The shifts are those of like states in PBEsol+U, at the edges' k-points and others near them in energy. They are found in a fixed potential, so any reordering of the d orbitals is left out. Self-consistent r²SCAN+U was tried first, but didn't finish, or didn't reach this state or find its like levels."], "on_the_method": {"caveats": ["Its least direct gap is in the zone of its magnetic cell, which is larger than the crystal's primitive cell and folds its bands, so an indirect gap can appear direct.", "The gap's numerical error is about ±0.13 eV, mostly from the basis."], "uncertainty_of_the_calculation": {"band gap": "0.13 eV"}}}, "run_times": {"this_calculation": ["Our DFT code, r²SCAN+U single point with band energies (8 atoms, 432 k-points, bands at 2 k-points, spin-polarised): 26 s on 4 vCPUs (Intel Xeon)."]}}